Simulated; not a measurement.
{"formula": "La2PuS5", "space_group": "Pnma", "property": "magnetic ground state among collinear orders", "method": {"name": "r²SCAN", "program": "dft", "known_error": "On compounds of Ce, Yb and the actinides in our tests, it told rightly whether a magnet has a net moment or is an antiferromagnet in 29 of 41, and gave moments to 30 of 43 that have no magnetic order."}, "notes": ["The moments are spins alone, and a site's is that within a sphere whose radius is about 0.4 of its atom's shortest bond.", "A label such as S1 counts that element's sites, in the structure's order.", "The values with spin–orbit coupling rest on a further run, with no atom moved and the spins started along c. All the others leave it out. A small change in an actinide's spin doesn't show that the coupling matters little.", "A partly filled 5f shell has several states in r²SCAN, and a calculation can end in one that is up to 0.1 eV per atom above the lowest, with another gap and another ranking of the magnetic orders.", "The moments on plutonium are the spins alone, without the orbital moment, which opposes the spin and is usually as large or larger. The real moments on plutonium, and their order, may be quite different, or they may vanish. With five 5f electrons plutonium's real moment is about 1 μB at most, and with six it is zero, so a larger spin here doesn't mean a larger real moment.", "r²SCAN puts the filled 5f levels of plutonium too high and the empty ones too low, so the real gap may be much wider than r²SCAN's."], "caution": "Some of these results are doubtful; see the notes after them.", "structure": {"cell": {"a": 11.953, "b": 8.287, "c": 7.579}, "sites": [["La", "8d", 0.1738, 0.0017, 0.0369], ["Pu", "4c", 0.0051, 0.25, 0.5549], ["S", "4c", 0.0024, 0.25, 0.9484], ["S", "4c", 0.1914, 0.25, 0.3417], ["S", "4c", 0.289, 0.25, 0.8186], ["S", "8d", 0.0891, 0.5343, 0.6697]], "relaxed_in": "r²SCAN", "starting_structure": "a calculated one from the Alexandria database"}, "values": {"magnetic_order": "ferromagnetic", "kind_of_order_is_decided_in_this_method": false, "net_moment_μB_per_formula_unit": 4.0, "magnetisation_T": 0.25, "site_moments_μB": {"Pu": 4.01, "S1": -0.04, "S2": -0.04, "S3": -0.04, "S4": -0.08}, "with_spin_orbit": {"sizes_of_spin_moments_μB": {"Pu": 3.81}, "net_spin_moment_μB_per_formula_unit": 3.86}, "without_it_on_the_same_k_points": {"sizes_of_spin_moments_μB": {"Pu": 4.01}, "net_spin_moment_μB_per_formula_unit": 4.0}, "list_of_orders_from_another_structure_or_filling": [{"order": "spins opposed in half of the Pu–Pu pairs at 4.21 Å and none at 6.68 Å", "energy_meV_per_magnetic_atom": -102}, {"order": "spins opposed in half of the Pu–Pu pairs at 4.21 Å and half at 6.68 Å", "energy_meV_per_magnetic_atom": -101}, {"order": "spins opposed in half of the Pu–Pu pairs at 4.21 Å and all at 6.68 Å", "energy_meV_per_magnetic_atom": -100}, {"order": "spins opposed in all of the Pu–Pu pairs at 4.21 Å and none at 6.68 Å", "energy_meV_per_magnetic_atom": -89}, {"order": "parallel spins", "energy_meV_per_magnetic_atom": 0}]}, "ground_state": {"method": "r²SCAN", "program": "dft", "energy_above_hull_meV_per_atom": 0}, "notes_on_the_results": {"notes": ["By their coarse meshes of k-points, the list's energies can be several meV off.", "The magnetic order is undecided, since an order that lay near or below parallel spins in rougher runs has no final run on this structure. The values are for the lowest that has one.", "This is the lowest state found from nine collinear starts. The list's distances and energies, per Pu, are from rougher runs with fewer k-points, on the structure to which parallel spins first relaxed. With the two compared states relaxed and with the full k-points, the best other state lies 6.5 meV per Pu higher. The list leaves out further states, from −88 up.", "Parallel spins gain 117 meV per Pu by a distortion that changes the crystal's symmetry, to which an opposed order led. Much of that gain may come from another filling of the f orbitals, and not from the atoms' moves.", "A distortion to a lower symmetry strains the crystal by up to 0.2% and shifts atoms by up to 0.04 Å, which is averaged out in the structure that is given.", "Another order, which lay 2.3 meV per Pu below parallel spins in the rougher runs, has no final run on this state's structure. So their lead may be smaller.", "The list is from before parallel spins gained 117 meV per Pu, so its differences hold much of that gain, and aren't couplings of the spins.", "The ground state's band edges weren't searched for again with spin–orbit coupling, so its gap with that may be too wide."]}}